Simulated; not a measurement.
{"formula": "Zr4Zn3", "space_group": "I4/mmm", "property": "optical response and colour of a metal", "method": {"name": "r²SCAN", "program": "dft", "known_error": "In our tests on 21 metals, its reflectance near 633 nm missed the measured one by 4 percentage points in the median, but by 19 to 28 in copper, TiN and AuAl₂, and in an earlier test by 38 in VN."}, "notes": ["The spectrum is that of independent particles, without local fields or spin–orbit coupling. The free electrons' damping isn't calculated, but taken as 0.1 eV. The transitions between bands are smeared by 0.1 eV, and their lifetimes, which would smooth peaks and dips, are left out.", "A reflectance is a flat surface's at normal incidence, and the colour is that of its mirror reflection in daylight. They and ε are means over polarisations. The film is free-standing and has that mean ε, and the sunlight is AM1.5G. The sphere is far smaller than the wavelength, and a value for a range is a mean over photon energy.", "These are the figures of the magnetic order that is given, and can change much with that order. The plasma energy and colour can be far off if the moments are false.", "The lowest plasmon is taken as the first energy at which ε₁ rises through zero with an ε₂ under 2, or under 5 if that zero is sharp. The strongest peak of energy loss can lie far higher. Over 8 eV ε₁ often grazes zero, so the plasmon can be many eV wide, and another zero could have counted. Its energy hasn't been tested against measurement."], "caution": "The crystal's structure or ground state is in some doubt; see the notes after the results.", "values": {"unscreened_plasma_energy_of_free_electrons_eV": 3.6, "least_unscreened_plasma_energy_over_polarisations_eV": 2.7, "polarisation_of_plasmon_and_onset": "across c", "lowest_plasmon_eV": 15.09, "interband_onset_eV": null, "reflectance_percent": {"450 nm": 55, "550 nm": 57, "633 nm": 56, "650 nm": 56}, "permittivity_at_633_nm": {"ε1": 1.1, "ε2": 24}, "interband_ε2": {"0.5 eV": 58, "0.75 eV": 46, "1 eV": 39, "1.25 eV": 34, "1.5 eV": 28, "2 eV": 24, "3 eV": 18, "5 eV": 8.4}, "colour_CIELAB": {"L*": 80, "a*": -1, "b*": 2, "C*": 2}, "sunlight_absorbed_by_an_opaque_piece_percent": 41, "daylight_through_a_10_nm_film_percent": 20, "width_of_hyperbolic_range_eV": 0.0, "absorption_of_a_small_sphere_in_water_um2_per_um3": {"400 to 700 nm": 14, "700 to 1350 nm": 4.8}, "mean_interband_ε2_from_800_to_2500_nm": 39}, "structure": {"cell": {"a": 3.13, "c": 27.667}, "sites": [["Zr", "4e", 0, 0, 0.1523], ["Zr", "4e", 0, 0, 0.4308], ["Zn", "2a", 0, 0, 0], ["Zn", "4e", 0, 0, 0.2754]], "relaxed_in": "r²SCAN", "starting_structure": "a calculated one from the Alexandria database"}, "ground_state": {"method": "r²SCAN", "program": "dft", "energy_above_hull_meV_per_atom": 97, "magnetic_order": "ferromagnetic", "kind_of_order_is_decided_in_this_method": false}, "notes_on_the_results": {"notes": ["The free electrons' plasma energy is 3.60 eV (4.0 across c and 2.7 along c). The plasmon is given for light polarised across c, where the crystal conducts best. That polarisation's ε₁ first rises through zero at 1.50 eV, but with an ε₂ of 23 that is too damped to count as a plasmon. The lowest zero that is sharp, or has little loss, is the plasmon at 15.09 eV.", "Up to 8 eV, the mean ε₂ of the transitions between bands has a local peak of 5.0 at 7.2 eV. For light polarised across c, the ε₂ of the transitions between bands is already over 1 at 0.3 eV, the lowest energy that is looked at, so no onset is given. A clear window, in which it stays under 1 just above the plasmon, is looked for only where the plasmon lies under 5 eV.", "At 633 nm, by axis, ε is 4.7 + 23i across c and −6.0 + 26i along c. Depending on the polarisation, it reflects 53% across c and 62% along c, a contrast of 9 points.", "The absorption of a small sphere of it in water has no strong, clear peak between 0.5 and 5 eV, but rises to 62 μm² per μm³ by 5 eV. The sphere's plasmon needs ε₁ near −3.5 and a small ε₂.", "From 3.63 eV to 4.64 eV, ε₁ is negative for one polarisation and positive for another, and that is the widest of several such stretches. But to count as hyperbolic it has to be larger in size than ε₂ in both, and no such range is 0.05 eV wide. Within that stretch it comes nearest at 4.20 eV, where ε is −5.6 + 13i across c and 1.5 + 9.6i along c.", "The remaining notes are on the crystal's structure and ground state.", "Another structure of this formula, one from Alexandria in space group P6/mmm, lies 78 meV per atom below the crystal.", "The magnetic order is undecided, since the lowest states are too close to rank with confidence. DFT often gives a metal weak moments that the real one lacks, so this one's may not be real."]}, "run_times": {"this_property": ["r²SCAN single point with independent-particle optics (7 atoms, 648 k-points, 104 bands, k·p interpolation between the k-points, spin-polarised): 3.2 min on 4 vCPUs (Intel Xeon)."]}}